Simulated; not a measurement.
{"formula": "Tl5PaS4", "space_group": "C2/m", "property": "band gap", "method": {"name": "HSE06, without phonons or spin–orbit coupling", "program": "dft", "known_error": "In our tests HSE06 left no gap in two magnets that are measured to have one of about 1 eV or more."}, "notes": ["The calculation keeps the crystal's symmetry, so it could miss a gap that needs orbitals or charges to order, or atoms to pair.", "The remaining notes are on the crystal's structure and ground state.", "Few compounds of Pa have been made, so a missing competing phase is likelier than usual.", "A partly filled 5f shell has several states in r²SCAN, and a calculation can end in one that is up to 0.1 eV per atom above the lowest, with another gap and another ranking of the magnetic orders.", "r²SCAN puts the filled 5f levels of protactinium too high and the empty ones too low, which can close a gap.", "r²SCAN+rVV10 can give a metal moments that are too large, or that the real one lacks, and can choose the wrong order."], "caution": "The crystal's structure or ground state is in some doubt; see the notes after the results.", "structure": {"cell": {"a": 17.859, "b": 4.12, "c": 8.405, "beta": 113.32}, "sites": [["Tl", "2a", 0, 0, 0], ["Tl", "4i", 0.2919, 0, 0.1855], ["Tl", "4i", 0.3541, 0, 0.7311], ["Pa", "2c", 0, 0, 0.5], ["S", "4i", 0.1592, 0, 0.5438], ["S", "4i", 0.4664, 0, 0.2615]], "relaxed_in": "r²SCAN+rVV10", "starting_structure": "a calculated one from the Alexandria database"}, "values": {"band_gap_eV": 0.0}, "ground_state": {"method": "r²SCAN+rVV10", "program": "dft", "energy_above_hull_meV_per_atom": 73, "band_gap_eV": 0.0, "band_gap_with_spin_orbit_eV": 0.0, "magnetic_order": "antiferromagnetic", "kind_of_order_is_decided_in_this_method": false}, "notes_on_the_results": {"notes": ["The valence and conduction bands overlap, by at least 0.28 eV.", "The remaining notes are on the crystal's structure and ground state.", "The crystal's relaxation moved far from the starting structure.", "The ground state's moments on protactinium are the spins alone, without the orbital moments that spin–orbit coupling brings. The real moments on protactinium, and their order, may be quite different, or they may vanish.", "The magnetic order is undecided, since the lowest states are too close to rank with confidence.", "Spin–orbit coupling takes the ground state's density of states at the Fermi level from 0.23 to 0.31 per eV per atom."]}, "run_times": {"this_property": ["HSE06 single point with band energies, 2 runs (20 atoms, 3×3×3 k-mesh, bands at 8 k-points, spin-polarised): 15 to 33 min each on 32 vCPUs (Intel Xeon).", "PBEsol+U single point, 3 runs (20 atoms, 8 k-points, spin-polarised): 10 s to 2.8 min each on 4 vCPUs (AMD EPYC), summing to 3.3 min.", "PBEsol+U search for the lowest filling of the orbitals (20 atoms, 8 k-points, spin-polarised, light settings): 3.0 min on 4 vCPUs (AMD EPYC).", "Together these used 26 vCPU-hours."]}}